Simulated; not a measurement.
{"formula": "Bi2Sn2S5", "space_group": "P-3m1", "property": "refractive index and optical absorption", "method": {"name": "r²SCAN+rVV10 by independent particles, moved to HSE06's gap, without excitons, local fields, phonons or spin–orbit coupling", "program": "dft", "known_error": "In our test on PbTe, whose gap spin–orbit coupling nearly closes, this method falsely made it a solar cell of 28% efficiency."}, "notes": ["Local fields would lower the index and the absorption most for light polarised perpendicular to its layers. In our tests on four layered semiconductors, that index less the one within the layers was 0.2 to 0.6 too high, so a large birefringence may be half the real one, and a small one many times too small or of the wrong sign. If p, d or f levels of Bi form a band edge, spin–orbit coupling mixes them, which can brighten a weak or forbidden transition, though not one that parity forbids, and can shrink the spread between polarisations.", "The onsets share the error of HSE06's gap. In our tests on 56 compounds of Tl, Pb or Bi, HSE06 without spin–orbit coupling missed the measured gap by 0.5 eV on average, and was usually too wide.", "The remaining notes are on the crystal's structure and ground state.", "The ground state's two gaps alone don't show whether spin–orbit coupling has inverted the bands.", "Without spin–orbit coupling, the gap in r²SCAN+rVV10 of a compound of Pb, Bi or Po can be far wider than the real one, as it is in PbTe and Bi₂Te₃.", "With spin–orbit coupling a gap in r²SCAN+rVV10 is usually too narrow, unless the bands are inverted, so it needn't be nearer the real one than the gap without."], "caution": "Some of these results are doubtful; see the notes after them.", "values": {"refractive_index_at_long_wavelengths": 4.22, "electronic_permittivity": 17.8, "refractive_index_at_589_nm": 4.62, "refractive_index_at_589_nm_by_polarisation": {"across c": 4.8, "along c": 4.28}, "birefringence_at_long_wavelengths": 0.194, "birefringence_at_589_nm": 0.52, "abbe_number": null, "onset_of_direct_absorption_at_1_per_μm_eV": 0.87, "onset_above_band_gap_eV": 0.13, "onset_of_direct_absorption_at_10_per_μm_eV": 1.33, "direct_absorption_at_589_nm_per_μm": 42, "efficiency_of_an_ideal_solar_cell_0.5_μm_thick_by_direct_absorption_percent": 21.5}, "structure": {"cell": {"a": 4.047, "c": 16.063}, "sites": [["Bi", "2c", 0, 0, 0.3269], ["Sn", "2d", "1/3", "2/3", 0.1063], ["S", "1a", 0, 0, 0], ["S", "2d", "1/3", "2/3", 0.4142], ["S", "2d", "1/3", "2/3", 0.79]], "relaxed_in": "r²SCAN+rVV10", "starting_structure": "a calculated one, made by putting other elements into a structure from the Materials Project or the Crystallography Open Database and relaxing it with the learned potential PET-OMat"}, "ground_state": {"method": "r²SCAN+rVV10", "program": "dft", "energy_above_hull_meV_per_atom": 58, "magnetic_order": "none"}, "notes_on_the_results": {"notes": ["Spin–orbit coupling takes much of HSE06's gap, so this spectrum, which lacks it, may be far from the real one.", "Every transition is moved up by 0.16 eV, which makes the least direct gap 0.81 eV, as in HSE06. The band gap in HSE06 is 0.73 eV, and without phonons nothing is absorbed between the two.", "The transition across r²SCAN+rVV10's least direct gap, at Γ, is weak: its Kane energy 2|p|²/m is 0.34 eV, as a mean over polarisations (0.00 across c and 1.0 along c). The first transition at that point whose mean Kane energy is 1 eV or more lies 1.23 eV higher.", "Some polarisation reaches 1 per μm at 0.82 eV, and at 0.98 eV all of them do, a spread of 0.15 eV. By axis, it is first reached at 0.98 eV across c and 0.82 eV along c.", "Up to 8 eV, the mean ε₂, smoothed, has a peak of 26 at 3.0 eV.", "Light of 589 nm lies above the direct gap, so the index there is the real part of a complex one, which we haven't tested and which can change fast with the wavelength. The mean index doesn't rise from 656 nm to 486, where it is 5.43 and 4.94, so it has no Abbe number.", "Sunlight (AM1.5G) offers 58.8 mA/cm² above the band gap of 0.73 eV, of which a film 500 nm thick on a mirror, with no reflection at its front, absorbs 51.6 by direct transitions. With only the radiative loss of a perfect absorber with that gap, a film's efficiency would be 21.5%.", "Spin–orbit coupling, which is left out, narrows the least direct gap by 0.32 eV, and may move the onsets by as much. A solar cell's efficiency could be far from this one.", "Spin–orbit coupling may invert these bands, which would make this spectrum's edge false."]}, "run_times": {"this_property": ["HSE06 single point with band energies (9 atoms, 98 k-points, bands at 7 k-points): 25 s on 16 vCPUs (AMD EPYC).", "r²SCAN+rVV10 single point with independent-particle optics, 2 runs (9 atoms, 225 k-points): 22 s (1 k-point for the optics, 15 empty bands) and 3.5 min (42 empty bands) on 4 vCPUs (Intel Xeon).", "Together these used 22 vCPU-minutes."]}}